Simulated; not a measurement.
{"formula": "CuP10", "space_group": "P-1", "property": "point defect", "of": {"defect": "Ge on P's site", "site": ["P", "2i", 0.5002, 0.6278, 0.2487]}, "method": {"name": "r²SCAN+rVV10 supercell at one k-point, searched from several starting structures in PBEsol, corrected for its size, and set against HSE06's band edges", "program": "VASP 6.6.1, with our DFT code for the band edges and the permittivity, and pydefect 0.10.1 for the correction", "known_error": "Twenty-four acceptors' levels were 0.26 eV from measured ones on average, and mostly too deep; formation energies were 0.5 eV off for Schottky and Frenkel pairs, nearly all in halides, and a like calculation of neutral oxygen vacancies was 0.8 eV off."}, "notes": ["Only the nearest neighbours are listed, so longer bonds may be left out.", "The remaining notes are on the crystal's structure and ground state.", "The gap in r²SCAN+rVV10 is typically 20 to 30% too narrow, by our tests."], "values": {"host_band_gap_eV": 1.67, "stable_charges": null, "transition_levels": [{"charges": "+1/0", "above_valence_band_eV": null, "below_conduction_band_eV": null}, {"charges": "0/-1", "above_valence_band_eV": null, "below_conduction_band_eV": null}], "formation_energy_with_fermi_level_at_valence_band_top_eV": {"+1": null, "0": null, "-1": 1.46}, "formation_energy_with_fermi_level_in_mid_gap_eV": 0.62, "growth_for_these_energies": {"favours_the_defect": "most", "chemical_potentials_from_elements_at_0_K_eV": {"Ge": -0.04, "P": 0.0}, "in_equilibrium_with": ["solid GeP from the Materials Project", "solid CuGe₂P₃ from Alexandria"]}}, "structure": {"cell": {"a": 7.114, "b": 11.495, "c": 11.83, "alpha": 68.08, "beta": 83.5, "gamma": 84.02}, "sites": [["Cu", "2i", 0.2294, 0.1176, 0.468], ["Cu", "2i", 0.2262, 0.823, 0.7524], ["P", "2i", 0.0542, 0.3203, 0.9201], ["P", "2i", 0.0547, 0.5482, 0.6916], ["P", "2i", 0.0619, 0.8305, 0.462], ["P", "2i", 0.0672, 0.1018, 0.2005], ["P", "2i", 0.1626, 0.8968, 0.2638], ["P", "2i", 0.1672, 0.6307, 0.5004], ["P", "2i", 0.1725, 0.1276, 0.0086], ["P", "2i", 0.1848, 0.355, 0.7338], ["P", "2i", 0.2258, 0.4393, 0.9776], ["P", "2i", 0.2491, 0.2044, 0.259], ["P", "2i", 0.2504, 0.9054, 0.5453], ["P", "2i", 0.239, 0.6117, 0.795], ["P", "2i", 0.4796, 0.4271, 0.2918], ["P", "2i", 0.4892, 0.6497, 0.0567], ["P", "2i", 0.4766, 0.9063, 0.2677], ["P", "2i", 0.4881, 0.1594, 0.5327], ["P", "2i", 0.4794, 0.6381, 0.5127], ["P", "2i", 0.4849, 0.1471, 0.0131], ["P", "2i", 0.4925, 0.8862, 0.7923], ["P", "2i", 0.5002, 0.6278, 0.2487]], "relaxed_in": "r²SCAN+rVV10", "starting_structure": "a calculated one from the Materials Project"}, "ground_state": {"method": "r²SCAN+rVV10", "program": "our DFT code", "energy_above_hull_meV_per_atom": 0, "magnetic_order": "none"}, "notes_on_the_results": {"notes": ["Charges from +1 to −1 were calculated, in a supercell of 88 atoms whose images lie 12.9 Å apart. There, at one mean-value k-point, away from Γ, VASP relaxed eleven defect structures with PBEsol, and then, with r²SCAN+rVV10, the best at each charge that the defect held. A relaxation stops, often at its first step in the second functional, once it is predicted to gain under 4 meV more in the first or 8 meV in the second, and that gain is counted. One that runs out of steps may have up to 50 meV left. The size correction (after Kumagai and Oba) uses a static permittivity of 7.8 to 12.4 by axis. Of three sites it is on the one that is lowest at a charge of −1, by 0.05 and 0.77 eV in PBEsol. Its other charges were started only there, and on another site its levels may differ. Of the 20 sites that P has, only three were calculated.", "Aligned by the mean electrostatic potential, HSE06's valence-band top lies 0.31 eV below r²SCAN+rVV10's, and its conduction-band bottom 0.20 eV above r²SCAN+rVV10's, whose gap is 1.15 eV with the supercell's settings. Unless it is said below, a deep level stays put while those edges move, so its depth changes by that edge's shift.", "The level (0/−1) isn't settled, and came out shallow: a hydrogen-like model with a calculated band mass of 1.4 free-electron masses binds it by roughly 0.21 eV. At a charge of +1 the hole has a wide orbital made of the band's own states, so that hole's energy is counted from the valence-band top, and moves with it from r²SCAN to HSE06.", "At a charge of −1, it has 3 P at 2.36 to 2.49 Å, where P had 3 P at 2.19 to 2.31 Å, and lies 0.3 Å off the site. At a charge of +1, it has 5 P at 2.38 to 2.87 Å, where P had 3 P at 2.19 to 2.31 Å, and lies 0.4 Å off the site.", "This method gives each carrier all of its band edge's move from r²SCAN to HSE06, or none of it, though a carrier may really take a part. Carriers in a wide orbital are given all of it, which raises the calculated state by 0.6 eV at a charge of +1, and may be too much. So the energy at a charge of +1 turns on that, and isn't settled. That leaves the list of stable charges and the levels (+1/0) and (0/−1) unsettled.", "These numbers aren't settled, and are only for information. The charges that came out stable are +1, 0 and −1. With the Fermi level at the valence-band top, the formation energy came out at 1.09 eV at a charge of +1 and 1.25 eV at 0. Counted from the valence-band top, the runs put the level (+1/0) at 0.16 eV and the level (0/−1) at 0.21 eV.", "With the Fermi level less than 0.21 eV below the conduction-band bottom its energy is below zero, so it would form until it had pushed the Fermi level back."]}, "run_times": {"this_property": ["Our DFT code, r²SCAN single point, 2 runs (44 atoms): 15 s (12 k-points) and 27 s (54 k-points) on 16 vCPUs (AMD EPYC).", "Our DFT code, r²SCAN single point with band energies, 3 runs (44 atoms, 12 k-points): from 28 s (bands at 45 k-points) to 51 s (bands at 84 k-points) on 16 vCPUs (AMD EPYC), summing to 1.9 min.", "Our DFT code, HSE06 single point with band energies (44 atoms, 8 k-points, bands at 5 k-points): 7.0 min on 32 vCPUs (AMD EPYC).", "Our DFT code, r²SCAN single point with band energies (44 atoms, 24 k-points, bands at 4 k-points): 15 s on 16 vCPUs (AMD EPYC).", "Our DFT code, r²SCAN DFPT Γ-point phonons, permittivity and Born charges with their ground state (44 atoms, 36 k-points, further k-points of its own for the field's response): 10 min on 16 vCPUs (AMD EPYC).", "pydefect, finite-size charge corrections, 10 runs: 2 to 3 s each on 4 vCPUs (AMD EPYC), summing to 24 s.", "Its runs, timed or not, include those on the perfect crystal, and any on an element, but not those behind its hull of competing phases."]}}